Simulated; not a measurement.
{"formula": "Hf2TiNi2", "space_group": "P4/mbm", "property": "plasma frequency and Fermi velocity", "method": {"name": "r²SCAN", "program": "The DFT code and BoltzTraP2 26.3.1", "known_error": "In our tests on 28 metals, its plasma frequencies missed the measured ones by 13% in the median and were mostly too high, most of all in the magnets Fe and FeSn, at 1.7 and 2.6 times the measured."}, "notes": ["BoltzTraP2 interpolated the bands from 812 irreducible k-points. The sums over the Fermi surface are at 300 K, without spin–orbit coupling. The plasma frequency is Drude's, unscreened. All electrons are taken to have one mean free path λ, which isn't calculated. Correlations that make electrons heavier are left out."], "structure": {"cell": {"a": 7.148, "c": 3.191}, "sites": [["Hf", "4g", 0.1695, 0.6695, 0], ["Ti", "2b", 0, 0, 0.5], ["Ni", "4h", 0.3734, 0.8734, 0.5]], "relaxed_in": "r²SCAN", "starting_structure": "a calculated one from the Alexandria database"}, "values": {"plasma_frequency_eV": 2.43, "rms_fermi_velocity_1e5_m_per_s": 1.91, "resistivity_times_mean_free_path_1e-16_ohm_m2": 17.6, "lowest_plasma_frequency_eV": 2.04, "highest_plasma_frequency_eV": 3.07, "resistivity_times_mean_free_path_along_best_axis_1e-16_ohm_m2": 11.6, "resistivity_times_mean_free_path_along_worst_axis_1e-16_ohm_m2": 23.6}, "ground_state": {"method": "r²SCAN", "program": "dft", "energy_above_hull_meV_per_atom": 73, "magnetic_order": "none"}, "notes_on_the_results": {"notes": ["The plasma frequency is 2.04 eV in the ab plane and 3.07 along c, with a root mean square of 2.43. On their own k-mesh, these sums have 1.01 states per eV and atom at the Fermi level.", "The resistivity times λ is 23.6 × 10⁻¹⁶ Ω m² in the ab plane and 11.6 along c, with a harmonic mean of 17.6."]}, "run_times": {"this_property": ["r²SCAN single point with band energies (10 atoms, 256 k-points, bands at 60 k-points): 23 s on 4 vCPUs (Intel Xeon).", "r²SCAN single point with band energies, 6 runs (10 atoms, 256 k-points): from 7 s (bands at 140 k-points) to 26 s (bands at 320 k-points) on 16 vCPUs (AMD EPYC), summing to 95 s.", "BoltzTraP2, band interpolation and Boltzmann transport, 4 runs (10 atoms, 12 bands): from 4 s (60 irreducible k-points) to 8 s (812 irreducible k-points) on 4 vCPUs (AMD EPYC), summing to 21 s.", "Together these used 28 vCPU-minutes."]}}